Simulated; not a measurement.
{"formula": "YZnF5", "space_group": "C2/c", "property": "lattice thermal conductivity", "of": {"temperature_K": 600}, "method": {"name": "the phonons' Boltzmann equation with three-phonon, four-phonon and isotope scattering, and wave-like tunnelling between branches, on forces from r²SCAN", "program": "The DFT code, phono3py 4.13 and FourPhonon 1.3, with our own scripts for the force constants", "known_error": "In our tests near 300 K, some in PBEsol, crystals that were too anharmonic for this method or had imaginary modes came out at 0.3 to 4 times the measured value."}, "notes": ["The crystal is taken as perfectly ordered, and any mixing of its elements on one kind of site, as in a solid solution, would usually lower the conductivity, and greatly if their masses differ widely.", "An element's sites are numbered in the order in which the structure lists them.", "Wavevectors q are in the reciprocal axes of the conventional cell.", "The remaining notes are on the crystal's structure and ground state.", "The gap of a halide in r²SCAN is typically 25 to 35% too narrow, by our tests."], "caution": "Some of these results are doubtful; see the notes after them.", "structure": {"cell": {"a": 8.953, "b": 6.641, "c": 7.505, "beta": 114.47}, "sites": [["Y", "4e", 0, 0.4451, 0.25], ["Zn", "4a", 0, 0, 0], ["F", "4e", 0, 0.1073, 0.25], ["F", "8f", 0.0108, 0.3134, 0.9648], ["F", "8f", 0.2391, 0.0275, 0.6247]], "relaxed_in": "r²SCAN", "starting_structure": "a calculated one from the Alexandria database"}, "values": {"conductivity_W_per_m_K": null}, "ground_state": {"method": "r²SCAN", "program": "dft", "energy_above_hull_meV_per_atom": 65, "magnetic_order": "none"}, "notes_on_the_results": {"notes": ["The conductivity isn't settled, since at 600 K the calculated widths of its phonons are on average 16.0% of their frequencies, counting none as over 100%, and we trust this perturbation theory only up to 8%. Without four-phonon scattering, whose calculated rates are unsure once they are so high, the mean width would be 9.6%. The fitted force constants give no imaginary phonon.", "The solution itself came to 1.65 W/(m K), as a mean over directions. That and the figures below may be far off, and count as no values. In our tests, crystals that were too anharmonic mostly came out at 0.4 to 0.9 times their measured conductivities, but CuI at 4 times. The force constants were fitted to the forces in 100 randomly displaced supercells, with Born charges found by perturbation theory with r²SCAN.", "By direction, the solution came to 2.11 W/(m K) along a, 1.19 along b and 1.55 along c, and its principal values are 1.19, 1.55 and 2.20. The lowest lies along b.", "The heat capacity is 2.75 MJ/(m³ K). In displacements as large as classical thermal motion's, the cubic forces are 30% of the harmonic ones. The strongest bonds set that figure, which says little of a loosely held atom. Over all the modes, most of which carry little heat, the phonons' widths are on average 16.0% of their frequencies, and would be 9.6% without four-phonon scattering. Four-phonon collisions make 36% of the scattering of those that carry the heat.", "Half of the heat is carried by phonons below 71 cm⁻¹, and nine tenths below 304, in a spectrum that reaches 618. Half is carried by free paths of over 1.7 nm, in modes that hold 1.9% of the heat capacity. Half is carried by phonons that are faster than 2.9 km/s, and half by those that live longer than 0.53 ps. These medians follow whichever modes still carry the heat, so more scattering can raise them.", "By frequency, in steps of 50 cm⁻¹ from zero, the shares of the heat are 34, 30, 9, 7, 6, 4, 1, 2 and 2%, with 5% above 450. By branch, counted from the lowest at each wavevector, the first 6 carry 20, 20, 14, 3, 5 and 2%, and the other 36 together 36%.", "These are the 8 modes with the largest shares of the heat on this mesh of 490 wavevectors, each with its number of equivalent wavevectors, its frequency, speed and lifetime, and their joint share: branch 2 at q = (0, 0, 1/7), ×2, 26 cm⁻¹, 6.6 km/s, 4.3 ps, 3.2%; branch 2 at q = (0, 1/7, 1/7), ×4, 30 cm⁻¹, 5.6 km/s, 2.4 ps, 2.3%; branch 3 at q = (0, 0, 1/7), ×2, 40 cm⁻¹, 5.8 km/s, 3.9 ps, 2.1%; branch 1 at q = (0, 0, 1/7), ×2, 21 cm⁻¹, 3.1 km/s, 12 ps, 2.0%; branch 2 at q = (1/5, 0, −1/7), ×2, 38 cm⁻¹, 4.7 km/s, 4.8 ps, 2.0%; branch 1 at q = (1/5, 0, −1/7), ×2, 23 cm⁻¹, 3.0 km/s, 10 ps, 1.8%; branch 1 at q = (1/5, 1/7, −2/7), ×4, 34 cm⁻¹, 4.6 km/s, 3.0 ps, 1.6%; branch 2 at q = (0, 1/7, 0), ×2, 22 cm⁻¹, 3.0 km/s, 8.6 ps, 1.5%. The modes nearest Γ also stand for the longer waves that the mesh misses, so their shares, and those of the lowest frequencies, depend on the mesh. The four-phonon rates are sampled at random, so the lifetime and share of a mode that is scattered mostly that way can be far off.", "It would be 41% higher without four-phonon scattering, the same with one isotope of each element, and the same by relaxation times, which treat every collision as resisting the flow. Tunnelling between modes gives 49% of it, or 0.81 W/(m K), which is left out of the shares of the heat above. Our own correction for the longest sound waves, which phono3py's mesh samples poorly, gives 5% of the conductivity. In grains of 100 nm, whose walls scatter every phonon, it is 1.58 W/(m K), or 96% as much. That includes 0.81 W/(m K) of tunnelling, which was calculated again with the walls' scattering added to the modes' widths. Of the heat in those grains, tunnelling aside, half is carried below 76 cm⁻¹ and nine tenths below 331, and the lowest three branches carry 50%. With tunnelling, the conductivity within such a grain is 2.03 W/(m K) along a, 1.16 along b and 1.47 along c. Tunnelling isn't calculated again for the mean values without four-phonon scattering and with one isotope of each element, but is held at 0.81 W/(m K).", "By the fitted force constants, the lowest optical mode at Γ is 44 cm⁻¹, with 100% of its kinetic energy on F (55% on F3 and 38% on F2); and the lowest mode of the waves that double the cell, at q = (1/2, 1/2, 0), is 30 cm⁻¹, with 100% of its kinetic energy on F (55% on F3 and 29% on F1). Under 40 cm⁻¹ the fit can be off by tens of cm⁻¹, and can hide a weak instability. A mode can be low because its atoms are heavy, so these shares needn't show which atom is held most loosely.", "At 600 K its phonons are strongly damped. Heat then also shifts their frequencies, which is left out, and can change the value by a third or more.", "A separate calculation of its harmonic spectrum, by frozen waves, found no imaginary mode at its own wavevectors."]}, "run_times": {"this_property": ["Drawing of randomly displaced supercells: 2 s on 4 vCPUs (AMD EPYC).", "r²SCAN single point, 28 runs: from 9 s (42 atoms, 4 k-points) to 27 s (42 atoms, 2×2×2 k-mesh) on 4 vCPUs, summing to 7.7 min.", "r²SCAN single point, 76 runs: from 6 s (70 atoms, 4 k-points) to 16 s (70 atoms, 12 k-points) on 16 vCPUs, summing to 12 min.", "r²SCAN DFPT permittivity and Born charges with their ground state (14 atoms, 48 k-points, further k-points of its own for the field's response): 12 s on 16 vCPUs (AMD EPYC).", "phono3py and FourPhonon, phonon Boltzmann transport with three-phonon scattering and randomly sampled four-phonon processes, after a fit of force constants to given forces (14 atoms, 490 three-phonon q-points): 5.3 min on 16 vCPUs (AMD EPYC).", "Together these used 5.1 vCPU-hours."]}}